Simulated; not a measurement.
{"formula": "Zn5SeS4", "space_group": "I-4m2", "property": "point defect", "of": {"defect": "interstitial H"}, "method": {"name": "HSE06 supercell at one k-point, with the atoms held where r²SCAN left them after a search in PBEsol, and corrected for its size", "program": "VASP 6.6.1, with our DFT code for the band gap and the permittivities, and pydefect 0.10.1 for the correction", "known_error": "Hydrogen's levels were 0.09 eV from measured ones on average in eight semiconductors, though in wide gaps it came out deep where a shallow state is also seen."}, "notes": ["Only its likeliest places were calculated, so a lower one may have been missed. Only the nearest neighbours are listed, so longer bonds may be left out.", "The remaining notes are on the crystal's structure and ground state.", "The gap in r²SCAN is typically 20 to 30% too narrow, by our tests."], "caution": "Some of these results are doubtful; see the notes after them.", "structure": {"cell": {"a": 3.851, "c": 27.201}, "sites": [["Zn", "2a", 0, 0, 0], ["Zn", "4e", 0, 0, 0.1957], ["Zn", "4e", 0, 0, 0.4022], ["Se", "2c", 0, 0.5, 0.25], ["S", "4f", 0, 0.5, 0.0489], ["S", "4f", 0, 0.5, 0.6468]], "relaxed_in": "r²SCAN", "starting_structure": "a calculated one from the Materials Project"}, "values": {"host_band_gap_eV": 3.05, "stable_charges": [1, -1], "transition_levels": [{"charges": "+1/-1", "above_valence_band_eV": 1.97, "below_conduction_band_eV": 1.08}]}, "ground_state": {"method": "r²SCAN", "program": "our DFT code", "energy_above_hull_meV_per_atom": 6, "magnetic_order": "none"}, "notes_on_the_results": {"notes": ["Charges from +1 to −1 were calculated, in a supercell of 90 atoms whose images lie 11.6 Å apart. There, at one mean-value k-point, away from Γ, VASP relaxed 13 defect structures with PBEsol, and then, with r²SCAN, the best at each charge that the defect held. A relaxation stops, often at its first step in the second functional, once it is predicted to gain under 4 meV more in the first or 8 meV in the second, and that gain is counted. One that runs out of steps may have up to 50 meV left. The size correction (after Kumagai and Oba) uses a static permittivity of 8.7.", "VASP then ran HSE06 on four of the defect's structures and on the perfect cell, with the atoms held. Those are the states that were stable in r²SCAN or might become so, and the hybrid hasn't tested any other charge. The valence-band top is the perfect cell's highest level, moved by r²SCAN's step from its k-point to the true top, and the gap of 3.0 eV is HSE06's by our DFT code.", "As the Fermi level rises through the gap, the defect's charge goes from +1 to −1. (+1/−1) lies 1.97 eV above the valence-band top and 1.08 eV below the conduction-band bottom. It takes more than one electron at once (negative U), and there the charge 0 lies 0.57 eV higher.", "Counting from the valence-band top, the study from r²SCAN's energies, in the same gap, has (+1/−1) at 1.88 eV.", "At a charge of +1, it has 1 S at 1.35 Å, and one Zn atom has moved 0.8 Å away from it. At a charge of −1, it has 2 Zn at 1.77 Å.", "HSE06 often makes so wide a gap too narrow, by a few tenths of an eV or, in the widest, by over 2 eV, so levels may lie further from one edge or both than is given, and one just inside the true gap may be missed."]}, "run_times": {"this_property": ["Our DFT code, r²SCAN single point (10 atoms, 49 k-points): 9 s on 4 vCPUs (AMD EPYC).", "Our DFT code, HSE06 single point (10 atoms, 49 k-points): 41 s on 16 vCPUs (AMD EPYC).", "Our DFT code, r²SCAN single point with band energies (10 atoms, 144 k-points, bands at 4 k-points): 14 s on 4 vCPUs (AMD EPYC).", "Our DFT code, r²SCAN DFPT Γ-point phonons, permittivity and Born charges with their ground state (10 atoms, 81 k-points, further k-points of its own for the field's response): 33 s on 16 vCPUs (AMD EPYC).", "pydefect, finite-size charge corrections, 19 runs: 2 to 4 s each on 4 vCPUs, summing to 45 s.", "Its runs, timed or not, include those on the perfect crystal, and the semilocal search for the defect's structures."]}}